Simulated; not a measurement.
{"formula": "Hf2TlC", "space_group": "P6_3/mmc", "property": "Seebeck coefficient against doping and temperature", "of": {"carriers": "holes"}, "method": {"name": "Boltzmann equation at a constant relaxation time, on HSE06's bands with spin–orbit coupling, as our own script fitted them to its levels and r²SCAN's", "program": "The DFT code and BoltzTraP2 26.3.1", "known_error": "In our tests on five undoped semimetals at 300 K, it had the wrong sign in two, and missed the measured coefficients by 8 to 79 μV/K, while it gave another, Fe₂VAl, a false gap of about 1 eV. In later tests with the DFT code on ScAs and WSi₂, whose bands overlap by over 1 eV, it had the right signs, and missed their small coefficients by up to 7 μV/K. Our only test on a doped crystal whose bands overlap by over 0.1 eV in r²SCAN was Cu₃SbSe₄, which is really a semiconductor, and there it missed measured coefficients by up to 370 μV/K. Our checks add no k-points between the lines that a note describes, so a value can occasionally be off by several times what they show, above all where many bands cross near an edge, as in a supercell."}, "notes": ["Each mass is that of one parabolic band with as many holes and the same conductivity or Seebeck coefficient. Those are of the holes alone, and count the undoped crystal's own among them. The Seebeck mass is null where no such band was found.", "The values without an axis are for grains of all orientations side by side.", "While one sign of carrier conducts, the coefficient depends on how the relaxation time changes with energy, and not on its length. The second set of values has scattering in proportion to the density of states, which in doped crystals missed measurements by more, nearly always falling short, and sometimes had the wrong sign. Among undoped semimetals it had the measured sign in CoSi, NbP, NbAs, TaAs and ScAs, but on r²SCAN's bands not in Fe₂VAl.", "Doping only moves the Fermi level in the static crystal's bands, which is crude at 10²¹ per cm³. Phonon drag and polarons are left out, and whether the crystal can be so doped or so heated isn't calculated."], "caution": "Some of these results are doubtful; see the notes after them.", "structure": {"cell": {"a": 3.334, "c": 14.75}, "sites": [["Hf", "4f", "1/3", "2/3", 0.5818], ["Tl", "2c", "1/3", "2/3", 0.25], ["C", "2a", 0, 0, 0]], "relaxed_in": "r²SCAN", "starting_structure": "a calculated one from the Materials Project"}, "values": {"net_doping_per_cm3": [1e+18, 1e+19, 1e+20, 1e+21], "seebeck_coefficient_microvolt_per_K": {"300 K": [1, 1, 2, 6], "600 K": [5, 5, 5, 10], "900 K": [8, 8, 9, 13]}, "seebeck_coefficient_with_scattering_by_density_of_states_microvolt_per_K": {"300 K": [-13, -13, -12, -1], "600 K": [-19, -19, -18, -10], "900 K": [-21, -21, -20, -15]}, "seebeck_coefficient_by_axis_microvolt_per_K": {"a": {"300 K": [2, 2, 3, 6], "600 K": [6, 6, 7, 11], "900 K": [11, 11, 11, 15]}, "c": {"300 K": [-13, -13, -13, -4], "600 K": [-17, -17, -17, -14], "900 K": [-22, -22, -22, -20]}}, "conductivity_over_relaxation_time_1e18_per_ohm_m_s": {"300 K": [360, 360, 360, 370], "600 K": [370, 370, 370, 380], "900 K": [370, 370, 370, 390]}, "conductivity_over_relaxation_time_by_axis_1e18_per_ohm_m_s": {"a": {"300 K": [500, 500, 500, 520], "600 K": [510, 510, 510, 530], "900 K": [520, 520, 520, 540]}, "c": {"300 K": [77, 77, 76, 70], "600 K": [78, 78, 78, 72], "900 K": [80, 79, 79, 74]}}, "undoped_seebeck_coefficient_microvolt_per_K": {"300 K": 1, "600 K": 5, "900 K": 8}, "undoped_seebeck_coefficient_with_scattering_by_density_of_states_microvolt_per_K": {"300 K": -13, "600 K": -19, "900 K": -21}, "undoped_seebeck_coefficient_by_axis_microvolt_per_K": {"a": {"300 K": 2, "600 K": 6, "900 K": 11}, "c": {"300 K": -13, "600 K": -17, "900 K": -22}}, "undoped_conductivity_over_relaxation_time_1e18_per_ohm_m_s": {"300 K": 360, "600 K": 370, "900 K": 370}, "undoped_conductivity_over_relaxation_time_by_axis_1e18_per_ohm_m_s": {"a": {"300 K": 500, "600 K": 510, "900 K": 520}, "c": {"300 K": 77, "600 K": 78, "900 K": 80}}, "undoped_carriers_of_each_sign_per_cm3": {"300 K": 8.3e+21, "600 K": 8.3e+21, "900 K": 8.3e+21}, "fermi_level_below_the_valence_band_top_eV": {"300 K": [1.33, 1.33, 1.34, 1.4], "600 K": [1.32, 1.33, 1.33, 1.4], "900 K": [1.32, 1.32, 1.32, 1.39]}, "conductivity_mass_in_electron_masses": {"300 K": [1.2, 1.2, 1.2, 1.2], "600 K": [1.2, 1.2, 1.2, 1.2], "900 K": [1.1, 1.1, 1.1, 1.2]}, "seebeck_mass_in_electron_masses": {"300 K": [null, null, 0.6, 1.2], "600 K": [0.57, 0.58, 0.62, 0.96], "900 K": [0.61, 0.61, 0.63, 0.84]}, "highest_power_factor_over_relaxation_time_1e10_W_per_m_K2_s": {"300 K": 1.3, "600 K": 3.5, "900 K": 6.2}, "doping_at_that_power_factor_per_cm3": {"300 K": 1e+21, "600 K": 1e+21, "900 K": 1e+21}, "seebeck_coefficient_at_that_power_factor_microvolt_per_K": {"300 K": 6, "600 K": 10, "900 K": 13}, "overlap_of_these_bands_eV": 2.82}, "ground_state": {"method": "r²SCAN", "program": "dft", "energy_above_hull_meV_per_atom": 0, "magnetic_order": "none"}, "notes_on_the_results": {"notes": ["The bands are r²SCAN's, corrected by a fit to HSE06's own levels at 52 k-points. Near the edges the fit misses a point that is left out of it by about 12 meV, on average.", "The bands have an overlap of 2.82 eV, against an overlap of 2.37 eV in r²SCAN with spin–orbit coupling. A narrow gap or an overlap can change much with the method, and these results with it. HSE06 was made self-consistent on a thin k-mesh, which can widen a narrow gap by about 0.05 eV.", "The sums count the calculated bands' states within 1.2 eV of the band edges, with BoltzTraP2's limit on the Fermi function's argument (fd._FD_XMAX) set to 60. For the second set, our script finds the mean squared velocity at each energy in bins of 0.005 meV, on up to eight randomly shifted k-meshes.", "BoltzTraP2 interpolated the bands from 2,370 k-points that symmetry leaves distinct, and misses further points in and around the overlap by about 8 meV. The crystal's lattice planes lie up to 14.8 Å apart, so each k-point near a band edge was put on a line of 12 across the zone, at right angles to those planes. As a check, the sums were repeated with lines of half as many, and with a Fourier series that is smoother from one line to the next, and on a coarser mesh of the interpolated bands, each time with other random shifts. That changes the given tables of Seebeck coefficients and conductivities by 1% or less, with a coefficient's size taken as at least 86 μV/K and at most 500.", "If the real crystal has a gap, even HSE06 may leave it too narrow or closed, since the structure was relaxed without one, which can move the bonds that set it.", "The undoped crystal's own electrons and holes change the coefficient by 10 μV/K or more up to 10²¹ per cm³ at 300 K, up to 10²¹ at 600 K and up to 10²¹ at 900 K, and the second set's often at heavier doping and lower temperature too. Those values hang on the overlap, and on giving electrons and holes the same relaxation time.", "The undoped values hang on the overlap, and the coefficient above all on the assumption that electrons and holes have the same relaxation time. At 300, 600 and 900 K the two sets disagree even in its sign, so the bands alone don't settle it.", "The highest power factor is sought among the dopings of 10¹⁷ to 10²¹ per cm³ that give the coefficient the carriers' own sign, and leave the Fermi level within 0.5 eV of the overlap. At 300, 600 and 900 K it is still rising at one of those limits. At 300, 600 and 900 K its coefficient is under 100 μV/K in size, so the carriers' own conduction of heat would leave a poor thermoelectric."]}, "run_times": {"this_property": ["r²SCAN+SOC single point with band energies, 13 runs (8 atoms, 432 k-points): from 9 s (bands at 4 k-points) to 24 s (bands at 106 k-points) on 16 vCPUs (AMD EPYC), summing to 3.8 min.", "Gaussian-process model of a hybrid's correction to the bands, 4 runs: 1 to 2 s each on 4 vCPUs (AMD EPYC), summing to 7 s.", "HSE06+SOC single point with band energies, 4 runs (8 atoms, 50 k-points, light settings): from 65 s (bands at 9 k-points) to 83 s (bands at 12 k-points) on 16 vCPUs (AMD EPYC), summing to 4.9 min.", "r²SCAN+SOC single point with band energies, 16 runs (8 atoms, 432 k-points): from 23 s to 72 s (both of those: bands at 104 k-points) on 16 vCPUs (Intel Xeon), summing to 13 min.", "BoltzTraP2, band interpolation and Boltzmann transport (8 atoms, 11 bands, 2,370 irreducible k-points): 5.3 min on 16 vCPUs (Intel Xeon).", "BoltzTraP2, band interpolation and Boltzmann transport, 3 runs (8 atoms, 11 bands): from 1.8 min (2,370 irreducible k-points) to 4.5 min (1,971 irreducible k-points) on 4 vCPUs (AMD EPYC), summing to 10 min.", "Together these used 8.0 vCPU-hours."]}}